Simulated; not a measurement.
{"formula": "CaFe2AsN", "space_group": "Cmcm", "property": "plasma frequency and Fermi velocity", "method": {"name": "r²SCAN", "program": "The DFT code and BoltzTraP2 26.3.1", "known_error": "In our tests on 28 metals, its plasma frequencies missed the measured ones by 13% in the median and were mostly too high, most of all in the magnets Fe and FeSn, at 1.7 and 2.6 times the measured."}, "notes": ["BoltzTraP2 interpolated the bands from 5958 irreducible k-points. The sums over the Fermi surface are at 300 K, without spin–orbit coupling. The plasma frequency is Drude's, unscreened. All electrons are taken to have one mean free path λ, which isn't calculated. Correlations that make electrons heavier are left out.", "These are the figures of the magnetic order that is given, and can change much with that order.", "The remaining notes are on the crystal's structure and ground state.", "r²SCAN can give a metal moments that are too large, or that the real one lacks, and can choose the wrong order."], "caution": "Some of these results are doubtful; see the notes after them.", "values": {"plasma_frequency_eV": 0.64, "rms_fermi_velocity_1e5_m_per_s": 2.21, "resistivity_times_mean_free_path_1e-16_ohm_m2": 299, "lowest_plasma_frequency_eV": 0.35, "highest_plasma_frequency_eV": 0.88, "resistivity_times_mean_free_path_along_best_axis_1e-16_ohm_m2": 177, "resistivity_times_mean_free_path_along_worst_axis_1e-16_ohm_m2": 693}, "structure": {"cell": {"a": 3.627, "b": 10.995, "c": 7.214}, "sites": [["Ca", "4c", 0, 0.4635, 0.25], ["Fe", "8f", 0, 0.1623, 0.049], ["As", "4c", 0, 0.7349, 0.25], ["N", "4a", 0, 0, 0]], "relaxed_in": "r²SCAN", "starting_structure": "a calculated one from the Alexandria database"}, "ground_state": {"method": "r²SCAN", "program": "dft", "energy_above_hull_meV_per_atom": 0, "magnetic_order": "antiferromagnetic"}, "notes_on_the_results": {"notes": ["The plasma frequency is 0.88 eV along a, 0.57 along c and 0.35 along b, with a root mean square of 0.64. On their own k-mesh, these sums have 0.046 states per eV and atom at the Fermi level.", "The resistivity times λ is 177 × 10⁻¹⁶ Ω m² along a, 341 along c and 693 along b, with a harmonic mean of 299.", "In this method it has few carriers, whose number rests on a slight overlap of the bands, so these figures are only rough.", "The remaining notes are on the crystal's structure and ground state.", "The ground state's bands, in r²SCAN, touch or overlap only slightly, and that functional can close a real gap."]}, "run_times": {"this_property": ["r²SCAN single point with band energies, 26 runs (20 atoms, 300 k-points, spin-polarised): from 35 s (bands at 60 k-points) to 2.4 min (bands at 320 k-points) on 16 vCPUs (AMD EPYC), summing to 38 min.", "BoltzTraP2, band interpolation and Boltzmann transport, 5 runs (20 atoms, 8 bands): from 3 s (335 irreducible k-points) to 29 s (2,223 irreducible k-points) on 4 vCPUs (AMD EPYC), summing to 48 s.", "BoltzTraP2, band interpolation and Boltzmann transport (20 atoms, 8 bands, 5,958 irreducible k-points): 5.6 min on 32 vCPUs (AMD EPYC).", "Together these used 13 vCPU-hours."]}}